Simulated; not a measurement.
{"formula": "Ag2BiGeSe4", "space_group": "Pmn2_1", "property": "band gap", "method": {"name": "HSE06, without phonons or spin–orbit coupling, but for the values that name the coupling", "program": "dft", "known_error": "In our tests HSE06 closed several narrow gaps, of up to 0.3 eV, and an optical one of 0.75 eV. A zero can also be false where the real crystal has a lower symmetry."}, "notes": ["The calculation keeps the crystal's symmetry, so it could miss a gap that needs orbitals or charges to order, or atoms to pair."], "caution": "The crystal's structure or ground state is in some doubt; see the notes after the results.", "values": {"band_gap_eV": 0.0, "band_gap_with_spin_orbit_eV": 0.0}, "structure": {"cell": {"a": 9.529, "b": 6.471, "c": 6.599}, "sites": [["Ag", "4b", 0.2408, 0.1015, 0], ["Bi", "2a", 0, 0.6732, -0.0491], ["Ge", "2a", 0, 0.3809, 0.4549], ["Se", "2a", 0, 0.2743, 0.1029], ["Se", "2a", 0, 0.7491, 0.4614], ["Se", "4b", 0.2157, 0.2779, 0.6131]], "relaxed_in": "r²SCAN+rVV10", "starting_structure": "a calculated one from the Alexandria database"}, "ground_state": {"method": "r²SCAN+rVV10", "program": "dft", "energy_above_hull_meV_per_atom": 123, "band_gap_eV": 0.0, "band_gap_with_spin_orbit_eV": 0.0, "magnetic_order": "none"}, "notes_on_the_results": {"notes": ["When HSE06 is made self-consistent with spin–orbit coupling, there is still no gap.", "The remaining notes are on the crystal's structure and ground state.", "The crystal's relaxation moved far from the starting structure.", "Started from a learned potential's guess instead, DFT relaxes the crystal into another form, with space group Pmn2_1 and 25.42 Å³ per atom, which is 17 meV per atom lower, and which the energy above the hull doesn't count."]}, "run_times": {"this_property": ["HSE06 single point with band energies (16 atoms, 54 k-points, bands at 10 k-points): 54 s on 32 vCPUs (Intel Xeon).", "HSE06 single point (16 atoms, 54 k-points): 60 s on 32 vCPUs (Intel Xeon).", "r²SCAN+SOC single point with band energies (16 atoms, 72 k-points, with a search for the band edges over many further k-points): 61 s on 16 vCPUs (Intel Xeon).", "HSE06+SOC single point with band energies (16 atoms, 54 k-points, bands at 4 k-points): 21 min on 8 vCPUs (Intel Xeon).", "r²SCAN single point (16 atoms, 24 k-points): 13 s on 4 vCPUs (Intel Xeon).", "r²SCAN single point (16 atoms, 216 k-points): 34 s on 16 vCPUs (Intel Xeon).", "r²SCAN single point with band energies (16 atoms, 120 k-points, bands at 126 k-points): 61 s on 16 vCPUs (Intel Xeon).", "Together these used 4.6 vCPU-hours."]}}